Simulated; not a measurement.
{"formula": "Na2CuGaF7", "space_group": "C2/c", "property": "relaxed structure and formation energy", "method": {"name": "r²SCAN", "program": "dft", "known_error": "On oxides and halides in our tests, it missed measured formation enthalpies by 0.07 eV per atom and volumes by 1% on average. Its competing phases and elements may have used any of our builds. Put on one zero, their energies agreed within 0.13 meV per atom in nine of ten, but about one magnetic run in fifty ended in another state."}, "notes": ["The hull is built from a list of measured and predicted phases of these elements, in the same method. Most of those were relaxed by a learned potential and then loosely by DFT, which in a few left the potential's cell as it was.", "In our tests the cohesive energies of 22 transition metals missed by 0.4 eV per atom on average, and a compound carries its elements' errors in proportion.", "A label such as Na1 counts that element's sites, in the structure's order.", "The formation energy is relative to bcc Na, fcc Cu, α-Ga and F₂ molecules.", "Our list of phases has no other structure of this formula, so none was compared.", "r²SCAN can choose the wrong magnetic order, or give one to a crystal that really has none."], "caution": "Some of these results are doubtful; see the notes after them.", "structure": {"cell": {"a": 12.257, "b": 7.284, "c": 12.824, "beta": 109.76}, "sites": [["Na", "4a", 0, 0, 0], ["Na", "4e", 0, 0.2256, 0.25], ["Na", "8f", 0.2492, 0.4607, 0.256], ["Cu", "4b", 0, 0.5, 0], ["Cu", "4c", 0.25, 0.25, 0], ["Ga", "4d", 0.25, 0.25, 0.5], ["Ga", "4e", 0, 0.7542, 0.25], ["F", "8f", 0.045, 0.0558, 0.673], ["F", "8f", 0.0527, 0.4346, 0.6788], ["F", "8f", 0.0899, 0.3139, 0.4605], ["F", "8f", 0.1229, 0.3254, 0.0454], ["F", "8f", 0.1579, 0.2384, 0.8467], ["F", "8f", 0.2038, 0.023, 0.5387], ["F", "8f", 0.2103, 0.1903, 0.3462]], "relaxed_in": "r²SCAN", "before_relaxation": {"source": "a calculated one from the Materials Project", "space_group": "C2/c", "cell": {"a": 12.567, "b": 7.423, "c": 13.004, "beta": 109.82}, "sites": [["Na", "4a", 0, 0, 0], ["Na", "4e", 0, 0.2307, 0.25], ["Na", "8f", 0.2474, 0.4667, 0.2525], ["Cu", "4b", 0, 0.5, 0], ["Cu", "4c", 0.25, 0.25, 0], ["Ga", "4d", 0.25, 0.25, 0.5], ["Ga", "4e", 0, 0.7554, 0.25], ["F", "8f", 0.0461, 0.0544, 0.6741], ["F", "8f", 0.0481, 0.4335, 0.6752], ["F", "8f", 0.0906, 0.3098, 0.4652], ["F", "8f", 0.1252, 0.3262, 0.0507], ["F", "8f", 0.1578, 0.243, 0.8454], ["F", "8f", 0.2044, 0.0194, 0.5318], ["F", "8f", 0.2095, 0.2026, 0.3436]]}}, "values": {"formation_energy_eV_per_atom": -2.677, "energy_above_hull_meV_per_atom": 10, "cohesive_energy_eV_per_atom": 4.04, "band_gap_eV": 1.21, "gap_is_direct": false, "least_direct_gap_eV": 1.25, "density_g_per_cm3": 3.85, "volume_Å3_per_atom": 12.24, "magnetic_order": "antiferromagnetic", "kind_of_order_is_decided_in_this_method": true, "net_moment_μB_per_formula_unit": 0.0, "dimensions_of_bonding": 3, "is_polar": false, "nearest_neighbours_Å": {"Ga–F": 1.87, "Cu–F": 1.91, "Na–F": 2.14}, "neighbours": {"Na1": "8 F at 2.14 to 2.76 Å [distorted NaF₈ hexagonal bipyramid]", "Na2": "8 F at 2.42 to 2.79 Å", "Na3": "8 F (6 at 2.28 to 2.50 and 2 at 2.80 to 2.88 Å)", "Cu1 and Cu2": "6 F (4 at 1.91 to 1.92 and 2 at 2.17 to 2.21 Å) [CuF₆ octahedron, uneven bonds, angles 83 to 97°]", "Ga1 and Ga2": "6 F at 1.87 to 1.92 Å [GaF₆ octahedron, angles 84 to 98°]", "F1 and F7": "1 Ga at 1.89 to 1.92 Å and 3 Na at 2.14 to 2.47 Å", "F2": "1 Ga at 1.88 Å, 1 Cu at 2.21 Å and 2 Na at 2.40 and 2.79 Å", "F3": "1 Ga at 1.91 Å, 1 Cu at 1.92 Å (Ga–F–Cu 137°) and 2 Na at 2.63 and 2.66 Å", "F4": "2 Cu at 1.91 and 1.92 Å (138° apart) and 2 Na at 2.76 and 2.80 Å", "F5": "1 Cu at 1.91 Å, 1 Ga at 1.91 Å (Cu–F–Ga 141°) and 2 Na at 2.48 and 2.88 Å", "F6": "1 Ga at 1.87 Å, 1 Cu at 2.17 Å and 2 Na at 2.38 and 2.50 Å"}, "shortest_distances_of_other_pairs_Å": {"Na–Ga": 3.43, "Na–Na": 3.48, "Na–Cu": 3.56, "Cu–Cu": 3.56, "Cu–Ga": 3.56}, "lowest_mixture_of_other_formulas": [{"formula": "Na3GaF6", "space_group": "P2_1/c", "share_of_atoms": 0.455, "formation_energy_eV_per_atom": -3.024, "structure_is_by_analogy": true}, {"formula": "CuF2", "space_group": "P2_1/c", "share_of_atoms": 0.273, "formation_energy_eV_per_atom": -1.833, "structure_is_from": "the Materials Project"}, {"formula": "NaGaF4", "space_group": "Pbcn", "share_of_atoms": 0.273, "formation_energy_eV_per_atom": -2.979, "structure_is_by_analogy": true}], "energy_above_that_mixture_meV_per_atom": 10}, "notes_on_the_results": {"notes": ["DFT reaches this structure both by itself and after a learned potential has taken the relaxation's first steps. No distortion of lower symmetry was looked for, except any that an order of spins or orbitals brings, so the crystal may be unstable against one.", "Through its 8 F, Na1 shares edges with 4 Na, 4 Cu and 2 Ga, and corners with 2 Na and 2 Ga. Through its 8 F, Na2 shares edges with 6 Na, 2 Cu and 4 Ga. Through its 8 F, Na3 shares edges with 5 Na, 3 Cu and 3 Ga, and corners with 1 Na and 1 Ga. Through its 6 F, each Cu shares edges with 6 Na, and corners with 2 Cu (Cu–F–Cu 138°) and 4 Ga. Through its 6 F, each Ga shares edges with 6 Na, and corners with 2 Na and 4 Cu.", "The relaxed crystal is itself among the listed phases, one from the Materials Project, and the Materials Project or the COD lists a sample in its space group.", "The band gap is indirect, from Γ to the zone-boundary point k = (0.5, 0.5, 0). The least direct gap lies at the zone-boundary point k = (0.5, 0.5, 0). Here k is in the reciprocal axes of the conventional cell.", "Without a U, the gap in r²SCAN of a compound with moments on an open d shell can be several times too narrow."]}, "run_times": {"relaxation_and_ground_state": ["The learned potential PET-MAD, first guess at the structure, which DFT may not use (44 atoms): 12 s on 4 vCPUs (Intel Xeon).", "r²SCAN single point, 22 runs: from 10 s (44 atoms, 32 k-points, light settings) to 52 s (44 atoms, 120 k-points, spin-polarised) on 16 vCPUs (AMD EPYC), summing to 11 min.", "r²SCAN relaxation, 4 runs (44 atoms, spin-polarised): from 38 s (24 k-points, 6 steps) to 68 s (32 k-points, 8 steps) on 16 vCPUs (AMD EPYC), summing to 3.3 min.", "r²SCAN single point with band energies, 2 runs (44 atoms, 72 k-points, spin-polarised): 86 s (bands at 53 k-points) and 97 s (bands at 90 k-points) on 16 vCPUs (AMD EPYC).", "Together these used 4.6 vCPU-hours."]}}